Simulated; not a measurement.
{"property": "hyperfine couplings of a paramagnetic defect, as ESR and ENDOR would see them", "host": "diamond", "formula": "C", "defect": "F on a site of C", "symbol": "F_C", "charge": -2, "spin_S": "1/2", "method": "Every coupling is calculated by DFT, and not measured, in the plane-wave PAW program VASP 6.6.1 (a patched build), with the tensors as in Szász, Hornos, Marsman and Gali (Phys. Rev. B 88, 075202). Each is under its method's name: the screened hybrid HSE06; DD-PBE0, an unscreened hybrid with a share of 1/ε∞ = 0.173 of exact exchange (with ε∞ from r²SCAN in our DFT code); the meta-GGA r²SCAN; or the GGA PBEsol. With less exact exchange a trapped carrier tends to spread further. The cell has 216 sites, on r²SCAN's lattice from our DFT code, with the Γ point alone, a cutoff of 400 eV and the PAW files C and F. The starting structure and the spin came from an earlier search over sites, shapes and spins, in r²SCAN and HSE06 in our DFT code. HSE06 relaxed it at that spin, aiming at forces under 0.05 eV/Å. Each method was then made self-consistent at that one structure and spin, from HSE06's orbitals. The contact term includes VASP's perturbative term for the core's polarisation at C and F, which VASP finds with a GGA's potential in every method. The calculation is scalar-relativistic, with no spin–orbit coupling, and so has no g shift and no orbital term. It has no vibrations either. Nuclear spins, moments and abundances are from EasySpin's table, after Stone (IAEA INDC(NDS)-0658 and 0650).", "lab_check": "For nuclei other than transition-metal guests' own, the method passed its check against 73 measured couplings of 45 centres: HSE06's median error in a coupling's size was 7%, with 65 within 30%. DD-PBE0's was 7%, r²SCAN's 10% and PBEsol's 19%. HSE06's median error in 16 measured quadrupole couplings' sizes was 8%, and 58 of 71 centres had the point group of their source's model. Signs weren't checked, and many of the measured values were read from abstracts or from others' tables. Another 8 measured centres have no finished calculation.", "known_error": "In tests in HSE06 on a few centres, the largest coupling of the atom with the most spin changed by up to 7% in a cell twice as large (5 centres, in SiC, AlN, Si₃N₄ and HfO₂), by up to 3% with a higher cutoff and finer grids (9 centres), and by under 1% when relaxed further (10). In the first two of those tests, weaker couplings changed by up to 11% and 6%. All of those were at the Γ point. For five more centres in smaller cells of InGaZnO₄, In₂O₃ and ZnO, three of them at a mean-value point, the higher cutoff and finer grids changed none by over 4%. In narrower gaps the spin reaches further, and the errors are larger: for Se⁺ in Si, in PBEsol, 512 sites on a mesh changed the nearest Si's coupling by about 20%, and a weaker one by over a factor of two. Each PAW file was tested on a few small radicals or free ions, against all-electron X2C in PySCF in the same functional, with the coupling's operator by our own code. Each isotope below has VASP's error in a for the worst test with s-like spin, and for the worst with pure p or d spin, whose a comes from polarisation alone, where there was such a test. Those errors are percentages of the all-electron HSE06 value, and a positive one lies on the side away from zero. With p or d spin, much of r²SCAN's and PBEsol's difference from HSE06 in a is this error in the core's treatment, so b and the atoms' spins compare the functionals more fairly. The field gradients weren't tested in that way. Quadrupole couplings of B, Zn, Ga, Ge and In may be somewhat off. Searching 47 defects again, with three times the random moves, found a state that was over 0.1 eV lower at 5 of their 154 stable charges (3%), all in oxides.", "definitions": "Couplings are for H = S·A·I, with the state's whole spin S, and include the sign of the isotope's magnetic moment. The isotropic part a is the contact term. The axial part b is half of the dipolar principal value of largest size, so an axial tensor has a + 2b along its axis and a − b across it. At g = 2, 28.0 MHz splits a line by 1 mT. Vzz is the electric field gradient's principal value of largest size, and η is |Vxx − Vyy|/|Vzz|. In the methods other than HSE06, b and Vzz are from the principal values whose axes lie nearest to HSE06's. An atom's spin is the net spin, in electrons, of all the space that is nearer to it than to any other atom, so a vacancy's is shared among its neighbours. The parts by angular momentum are those within its PAW sphere, which misses much of a diffuse orbital and can take in some of a neighbour's. Places are in Å from the defect's middle. They and the axes are in the Cartesian frame of the primitive cell below. A small v is a vacancy.", "structure_in_HSE06": {"in_words": "One F lies 0.51 Å from a 4-fold site of C, with 1 C at 1.31 Å.", "atoms_as_element_x_y_z_spin": ["F 0.00 0.00 0.00 0.07", "C -0.69 0.78 -0.80 0.00", "C -0.66 -1.33 1.30 0.58", "C 1.42 0.77 1.30 0.09", "C 1.42 -1.32 -0.79 0.09"]}, "spin_on_all_atoms_by_element": {"HSE06": {"C": 0.93, "F": 0.07}, "DD-PBE0": {"C": 0.93, "F": 0.07}, "r²SCAN": {"C": 0.94, "F": 0.07}, "PBEsol": {"C": 0.93, "F": 0.07}}, "isotopes": {"¹⁹F": {"I": "1/2", "γ/2π_MHz/T": 40.078, "natural_abundance_percent": 100.0, "tests_on_radicals": {"with s-like spin": {"all_electron_a_in_HSE06_MHz": 999, "VASP's_error_percent": {"HSE06": -1, "r²SCAN": 7, "PBEsol": 0}}, "with pure p spin": {"all_electron_a_in_HSE06_MHz": 153, "VASP's_error_percent": {"HSE06": 32, "r²SCAN": 205, "PBEsol": 59}}, "VASP's_error_in_b_in_HSE06_percent": 1}}, "¹³C": {"I": "1/2", "γ/2π_MHz/T": 10.708, "natural_abundance_percent": 1.07, "tests_on_radicals": {"with s-like spin": {"all_electron_a_in_HSE06_MHz": 288, "VASP's_error_percent": {"HSE06": 1, "r²SCAN": 9, "PBEsol": 5}}, "with pure p spin": {"all_electron_a_in_HSE06_MHz": 83.2, "VASP's_error_percent": {"HSE06": 5, "r²SCAN": 40, "PBEsol": 19}}, "VASP's_error_in_b_in_HSE06_percent": 3}}}, "about_the_shells": "No symmetry was imposed on the runs. The approximate point group has those of the crystal's operations that keep the nearby atoms within 0.07 Å (0.2 Å in a flexible network, if its bonds match), and the main spins and their couplings within 15%, in HSE06 or on a mesh if one was run. Spins and tensors are averaged over it, since the supercell and its k-point often have less symmetry than the defect. Where they split like nuclei by more than that, the group found is too low. A shell is the nuclei of one element that lie about as far from the defect's middle and whose principal values match within about 5% of the largest, by symmetry or by chance. Its values are their mean, and its place, neighbours and axis are those of one of them. Only the defect's own atoms, those with the most spin and the most strongly coupled are given, and none that lies nearly as close to the defect's image in the next cell. The values are for one frozen structure, whose spin can be gathered on fewer atoms than ESR finds. A real centre that hops or tunnels between like distortions shows their average, and one on another of the host's sites may differ.", "approximate_point_group": "Cs", "shells": [{"nucleus": "¹⁹F", "count": 1, "role": "the defect's own", "place_Å": "0.00 0.00 0.00", "from_the_nearest_atom_with_the_most_spin_Å": 1.97, "neighbours": "1 C at 1.31 Å", "spin_on_each_atom": {"HSE06": 0.067, "DD-PBE0": 0.068, "r²SCAN": 0.066, "PBEsol": 0.067}, "spin_in_its_sphere_in_HSE06": {"s": 0.001, "p": 0.051}, "isotropic_a_MHz": {"HSE06": 111, "DD-PBE0": 66.1, "r²SCAN": 195, "PBEsol": 9.5}, "core's_part_of_a_in_HSE06_MHz": -89.3, "axial_b_MHz": {"HSE06": 113, "DD-PBE0": 113, "r²SCAN": 104, "PBEsol": 98.5}, "principal_values_in_HSE06_MHz": [337, -7.12, 4.53], "axis_of_b_in_HSE06": "0.74 0.48 -0.48"}, {"nucleus": "¹³C", "count": 1, "role": "the one with the most spin in HSE06", "place_Å": "-0.66 -1.33 1.30", "neighbours": "3 C at 1.46 to 1.48 Å", "spin_on_each_atom": {"HSE06": 0.578, "DD-PBE0": 0.542, "r²SCAN": 0.577, "PBEsol": 0.414}, "spin_in_its_sphere_in_HSE06": {"s": 0.035, "p": 0.376}, "isotropic_a_MHz": {"HSE06": 169, "DD-PBE0": 154, "r²SCAN": 206, "PBEsol": 107}, "core's_part_of_a_in_HSE06_MHz": -81.9, "axial_b_MHz": {"HSE06": 69.0, "DD-PBE0": 65.2, "r²SCAN": 71.3, "PBEsol": 49.6}, "principal_values_in_HSE06_MHz": [307, 100, 99.8], "axis_of_b_in_HSE06": "0.58 0.58 -0.58"}, {"nucleus": "¹³C", "count": 1, "place_Å": "-0.52 -2.96 2.93", "from_the_nearest_atom_with_the_most_spin_Å": 2.31, "neighbours": "4 C at 1.52 to 1.55 Å", "spin_on_each_atom": {"HSE06": 0.038, "DD-PBE0": 0.037, "r²SCAN": 0.039, "PBEsol": 0.031}, "spin_in_its_sphere_in_HSE06": {"s": 0.007, "p": 0.021}, "isotropic_a_MHz": {"HSE06": 48.3, "DD-PBE0": 46.0, "r²SCAN": 50.9, "PBEsol": 38.5}, "core's_part_of_a_in_HSE06_MHz": -3.55, "axial_b_MHz": {"HSE06": 4.33, "DD-PBE0": 4.13, "r²SCAN": 4.46, "PBEsol": 3.28}, "principal_values_in_HSE06_MHz": [57.0, 44.1, 43.8], "axis_of_b_in_HSE06": "-0.57 -0.58 0.58"}, {"nucleus": "¹³C", "count": 2, "place_Å": "1.42 -1.32 -0.79", "from_the_nearest_atom_with_the_most_spin_Å": 2.95, "neighbours": "3 C at 1.45 to 1.46 Å", "spin_on_each_atom": {"HSE06": 0.087, "DD-PBE0": 0.097, "r²SCAN": 0.089, "PBEsol": 0.129}, "spin_in_its_sphere_in_HSE06": {"s": 0.005, "p": 0.057}, "isotropic_a_MHz": {"HSE06": 25.6, "DD-PBE0": 25.5, "r²SCAN": 26.8, "PBEsol": 27.5}, "core's_part_of_a_in_HSE06_MHz": -12.2, "axial_b_MHz": {"HSE06": 10.8, "DD-PBE0": 12.0, "r²SCAN": 11.4, "PBEsol": 15.3}, "principal_values_in_HSE06_MHz": [47.2, 14.9, 14.6], "axis_of_b_in_HSE06": "0.61 -0.52 -0.60"}, {"nucleus": "¹³C", "count": 2, "place_Å": "-2.32 -2.95 1.12", "from_the_nearest_atom_with_the_most_spin_Å": 2.33, "neighbours": "4 C at 1.53 to 1.55 Å", "spin_on_each_atom": {"HSE06": 0.027, "DD-PBE0": 0.026, "r²SCAN": 0.027, "PBEsol": 0.021}, "spin_in_its_sphere_in_HSE06": {"s": 0.005, "p": 0.014}, "isotropic_a_MHz": {"HSE06": 32.4, "DD-PBE0": 30.6, "r²SCAN": 33.7, "PBEsol": 24.9}, "core's_part_of_a_in_HSE06_MHz": -2.43, "axial_b_MHz": {"HSE06": 3.17, "DD-PBE0": 3.01, "r²SCAN": 3.22, "PBEsol": 2.34}, "principal_values_in_HSE06_MHz": [38.8, 29.4, 29.0], "axis_of_b_in_HSE06": "0.60 0.61 -0.52"}, {"nucleus": "¹³C", "count": 1, "place_Å": "0.36 -2.06 2.03", "from_the_nearest_atom_with_the_most_spin_Å": 1.46, "neighbours": "4 C at 1.46 to 1.55 Å", "spin_on_each_atom": {"HSE06": -0.007, "DD-PBE0": -0.005, "r²SCAN": -0.009, "PBEsol": 0.002}, "spin_in_its_sphere_in_HSE06": {"s": -0.004, "p": -0.018}, "isotropic_a_MHz": {"HSE06": -26.2, "DD-PBE0": -23.2, "r²SCAN": -25.5, "PBEsol": -15.3}, "core's_part_of_a_in_HSE06_MHz": 3.42, "axial_b_MHz": {"HSE06": 1.02, "DD-PBE0": 1.02, "r²SCAN": 1.12, "PBEsol": 0.91}, "principal_values_in_HSE06_MHz": [-27.5, -26.9, -24.1], "axis_of_b_in_HSE06": "0.66 -0.53 0.53"}, {"nucleus": "¹³C", "count": 2, "place_Å": "-1.42 -2.05 0.25", "from_the_nearest_atom_with_the_most_spin_Å": 1.48, "neighbours": "4 C at 1.48 to 1.56 Å", "spin_on_each_atom": {"HSE06": -0.007, "DD-PBE0": -0.005, "r²SCAN": -0.009, "PBEsol": 0.001}, "spin_in_its_sphere_in_HSE06": {"s": -0.004, "p": -0.016}, "isotropic_a_MHz": {"HSE06": -23.4, "DD-PBE0": -20.3, "r²SCAN": -22.1, "PBEsol": -11.9}, "core's_part_of_a_in_HSE06_MHz": 3.05, "axial_b_MHz": {"HSE06": 0.97, "DD-PBE0": 1.0, "r²SCAN": 1.08, "PBEsol": 0.99}, "principal_values_in_HSE06_MHz": [-24.8, -23.8, -21.4], "axis_of_b_in_HSE06": "0.66 0.49 0.57"}, {"nucleus": "¹³C", "count": 1, "place_Å": "3.03 -1.15 1.12", "from_the_nearest_atom_with_the_most_spin_Å": 3.7, "neighbours": "4 C at 1.53 to 1.55 Å", "spin_on_each_atom": {"HSE06": 0.005, "DD-PBE0": 0.006, "r²SCAN": 0.005, "PBEsol": 0.007}, "spin_in_its_sphere_in_HSE06": {"s": 0.002, "p": 0.003}, "isotropic_a_MHz": {"HSE06": 11.9, "DD-PBE0": 12.9, "r²SCAN": 12.7, "PBEsol": 14.8}, "core's_part_of_a_in_HSE06_MHz": -0.29, "axial_b_MHz": {"HSE06": 0.79, "DD-PBE0": 0.81, "r²SCAN": 0.81, "PBEsol": 0.78}, "principal_values_in_HSE06_MHz": [13.4, 11.1, 11.1], "axis_of_b_in_HSE06": "1.00 -0.01 0.01"}], "agreement_between_methods": {"about": "Each is against HSE06. The overlap is 1 − Σ|s − s′|/Σ(|s| + |s′|) over all atoms, and is 1 where their spins are the same. The counts and the mean are over the shells above that have a principal value of 5 MHz or more in HSE06, and the mean is of the changes' sizes, in the principal value whose axis lies nearest to that of HSE06's largest.", "DD-PBE0": {"overlap_of_the_atoms'_spins": 0.96, "shells_with_the_same_sign_of_a": "8 of 8", "same_strongest_shell": true, "mean_change_in_the_largest_principal_value_percent": 8}, "r²SCAN": {"overlap_of_the_atoms'_spins": 0.98, "shells_with_the_same_sign_of_a": "8 of 8", "same_strongest_shell": true, "mean_change_in_the_largest_principal_value_percent": 8}, "PBEsol": {"overlap_of_the_atoms'_spins": 0.82, "shells_with_the_same_sign_of_a": "8 of 8", "same_strongest_shell": true, "mean_change_in_the_largest_principal_value_percent": 31}}, "host_crystal": {"space_group": "Fd-3m", "primitive_cell_Å": ["0.0000 1.7799 -1.7799", "-1.7799 -1.7799 0.0000", "0.0000 1.7799 1.7799"], "supercell_matrix": [[-3, 0, 3], [-3, 0, -3], [-3, -6, -3]], "nearest_image_Å": 10.7}, "run_times": ["a rough start in PBEsol or PBEsol+U, an HSE06 relaxation, and the couplings in HSE06 and then in the three other methods, in VASP (216 atoms): 2,956 s on 16 vCPUs (AMD EPYC)."]}